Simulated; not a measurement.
{"series": "Ions by the loss of CO from M(CO)3(N2), in the gas", "what_changes": "the central atom, M", "about": "These values are gathered from the members' own records, and the series may have further members that aren't given here. A pair of members is compared in the methods that have both. The methods disagree on it if two put it in opposite orders, each by more than any stated margin, and it's otherwise too close to tell if one is within that margin. Signs are counted likewise. A percentage is null where the mean size is within the margin. Agreement between methods doesn't show that they're right.", "quantities": [{"quantity": "the threshold at 0 K of dissociative ionisation, in eV", "methods_and_checks": ["A threshold is the least energy that an electron has to bring for the parts at rest, with no barrier or resonance calculated, and a negative one means that the step gives out energy. Single points in PySCF, in a triple-zeta basis with diffuse functions (quadruple zeta for CCSD(T)), on ωB97X-D3(BJ) structures, with a shared spin–orbit shift and, unless the value is vertical, zero-point energy. A member may never have been made. Each ion has the lowest form that any start reached. Other isomers weren't searched for, and may lie lower. The check that follows covers only the members that are marked as within it. On 16 measured thresholds of dissociative ionisation (of halomethanes, three hydrides and three carbonyls), ωB97M-V is off by a mean of 0.25 eV (2.1%), which passes the limit of 3% that was set beforehand, as do its trends."], "members": [{"member": "e⁻ + W(CO)3(N2) → W(CO)2(N2)⁺ + CO + 2 e⁻", "note": "ωB97M-V is 0.41 eV from CCSD(T) for this value, so the main value is unsure. CCSD(T) is unsure, since its triples move it by 0.74 eV for this value.", "ωB97M-V": 9.56, "PBE0-D3(BJ)": 10.3, "r²SCAN-D4": 10.6, "B2GP-PLYP-D3(BJ)": 10.44, "CCSD(T)": 9.97}, {"member": "e⁻ + Fe(CO)3(N2) → Fe(CO)2(N2)⁺ + CO + 2 e⁻", "note": "ωB97M-V is 0.76 eV from CCSD(T) for this value, so the main value is unsure. CCSD(T) is unsure, since its triples move it by 1.11 eV for this value. Its own record has more doubts.", "ωB97M-V": 7.56, "PBE0-D3(BJ)": 8.12, "r²SCAN-D4": 9.15, "B2GP-PLYP-D3(BJ)": 8.05, "CCSD(T)": 8.33}, {"member": "e⁻ + Ru(CO)3(N2) → Ru(CO)2(N2)⁺ + CO + 2 e⁻", "note": "ωB97M-V is 0.45 eV from CCSD(T) for this value, so the main value is unsure. CCSD(T) is unsure, since its triples move it by 0.65 eV for this value.", "ωB97M-V": 8.57, "PBE0-D3(BJ)": 9.1, "r²SCAN-D4": 9.4, "B2GP-PLYP-D3(BJ)": 9.43, "CCSD(T)": 9.03}, {"member": "e⁻ + Ni(CO)3(N2) → Ni(CO)2(N2)⁺ + CO + 2 e⁻", "note": "ωB97M-V lies 0.46 eV outside the other functionals' range for this value, so the main value is unsure. In smaller compounds of transition metals where it did so, CCSD(T) usually lay towards the others. The double hybrid lies 1.02 eV outside the other functionals' range for this value. Either side may be wrong, as where one determinant describes a species badly.", "ωB97M-V": 8.18, "PBE0-D3(BJ)": 8.64, "r²SCAN-D4": 9.75, "B2GP-PLYP-D3(BJ)": 10.78}], "agreement": {"margin": 0.05, "all methods": {"on_each_member's_sign": {"agree": 4, "disagree": 0}, "on_each_pair's_order": {"agree": 4, "disagree": 2}}, "PBE0-D3(BJ) against ωB97M-V": {"on_each_member's_sign": {"agree": 4, "disagree": 0}, "on_each_pair's_order": {"agree": 6, "disagree": 0}, "mean_difference": 0.573, "mean_absolute_difference_as_percent_of_the_mean_size": 6.8, "mean_absolute_difference_in_changes_between_members_as_percent_of_their_mean_size": 13.6}, "r²SCAN-D4 against ωB97M-V": {"on_each_member's_sign": {"agree": 4, "disagree": 0}, "on_each_pair's_order": {"agree": 5, "disagree": 1}, "mean_difference": 1.26, "mean_absolute_difference_as_percent_of_the_mean_size": 14.9, "mean_absolute_difference_in_changes_between_members_as_percent_of_their_mean_size": 44.0}, "B2GP-PLYP-D3(BJ) against ωB97M-V": {"on_each_member's_sign": {"agree": 4, "disagree": 0}, "on_each_pair's_order": {"agree": 4, "disagree": 2}, "mean_difference": 1.21, "mean_absolute_difference_as_percent_of_the_mean_size": 14.3, "mean_absolute_difference_in_changes_between_members_as_percent_of_their_mean_size": 99.4}, "CCSD(T) against ωB97M-V": {"on_each_member's_sign": {"agree": 3, "disagree": 0}, "on_each_pair's_order": {"agree": 3, "disagree": 0}, "mean_difference": 0.547, "mean_absolute_difference_as_percent_of_the_mean_size": 6.4, "mean_absolute_difference_in_changes_between_members_as_percent_of_their_mean_size": 18.0}}}, {"quantity": "the threshold at 0 K of dissociative attachment, with the electron on what remains, in eV", "methods_and_checks": ["A threshold is the least energy that an electron has to bring for the parts at rest, with no barrier or resonance calculated, and a negative one means that the step gives out energy. Single points in PySCF, in a triple-zeta basis with diffuse functions (quadruple zeta for CCSD(T)), on ωB97X-D3(BJ) structures, with a shared spin–orbit shift and, unless the value is vertical, zero-point energy. A member may never have been made. Each ion has the lowest form that any start reached. Other isomers weren't searched for, and may lie lower. Thresholds of attachment aren't checked against measurements."], "members": [{"member": "e⁻ + W(CO)3(N2) → W(CO)2(N2)⁻ + CO", "ωB97M-V": 0.8, "PBE0-D3(BJ)": 0.83, "r²SCAN-D4": 0.78, "B2GP-PLYP-D3(BJ)": 0.75, "CCSD(T)": 0.55}, {"member": "e⁻ + Fe(CO)3(N2) → Fe(CO)2(N2)⁻ + CO", "note": "The double hybrid lies 0.89 eV outside the other functionals' range for this value. Either side may be wrong, as where one determinant describes a species badly. In the reference determinant of CCSD(T), Fe(CO)3(N2) is a mixture of spins (⟨S²⟩ is 2.36, against 2.00 for a pure triplet), which makes CCSD(T) and B2GP-PLYP-D3(BJ) less sure. Its own record has more doubts.", "ωB97M-V": 0.28, "PBE0-D3(BJ)": 0.11, "r²SCAN-D4": -0.08, "B2GP-PLYP-D3(BJ)": 1.17, "CCSD(T)": 0.42}, {"member": "e⁻ + Ru(CO)3(N2) → Ru(CO)2(N2)⁻ + CO", "ωB97M-V": 0.29, "PBE0-D3(BJ)": 0.22, "r²SCAN-D4": 0.1, "B2GP-PLYP-D3(BJ)": 0.1, "CCSD(T)": 0.13}, {"member": "e⁻ + Ni(CO)3(N2) → Ni(CO)2(N2)⁻ + CO", "note": "The double hybrid lies 1.62 eV outside the other functionals' range for this value. Either side may be wrong, as where one determinant describes a species badly. In the reference determinant of B2GP-PLYP-D3(BJ), Ni(CO)2(N2)⁻ is a mixture of spins (⟨S²⟩ is 1.28, against 0.75 for a pure doublet), which makes B2GP-PLYP-D3(BJ) less sure.", "ωB97M-V": 0.38, "PBE0-D3(BJ)": 0.13, "r²SCAN-D4": 0.05, "B2GP-PLYP-D3(BJ)": 2.0}], "agreement": {"margin": 0.05, "all methods": {"on_each_member's_sign": {"agree": 2, "disagree": 1, "too_close_to_tell": 1}, "on_each_pair's_order": {"agree": 1, "disagree": 4, "too_close_to_tell": 1}}, "PBE0-D3(BJ) against ωB97M-V": {"on_each_member's_sign": {"agree": 4, "disagree": 0}, "on_each_pair's_order": {"agree": 3, "disagree": 1, "too_close_to_tell": 2}, "mean_difference": -0.115, "mean_absolute_difference_as_percent_of_the_mean_size": 29.7, "mean_absolute_difference_in_changes_between_members_as_percent_of_their_mean_size": 57.0}, "r²SCAN-D4 against ωB97M-V": {"on_each_member's_sign": {"agree": 2, "disagree": 1, "too_close_to_tell": 1}, "on_each_pair's_order": {"agree": 4, "disagree": 0, "too_close_to_tell": 2}, "mean_difference": -0.225, "mean_absolute_difference_as_percent_of_the_mean_size": 51.4, "mean_absolute_difference_in_changes_between_members_as_percent_of_their_mean_size": 70.3}, "B2GP-PLYP-D3(BJ) against ωB97M-V": {"on_each_member's_sign": {"agree": 4, "disagree": 0}, "on_each_pair's_order": {"agree": 3, "disagree": 2, "too_close_to_tell": 1}, "mean_difference": 0.568, "mean_absolute_difference_as_percent_of_the_mean_size": 157.1, "mean_absolute_difference_in_changes_between_members_as_percent_of_their_mean_size": 386.1}, "CCSD(T) against ωB97M-V": {"on_each_member's_sign": {"agree": 3, "disagree": 0}, "on_each_pair's_order": {"agree": 2, "disagree": 0, "too_close_to_tell": 1}, "mean_difference": -0.09, "mean_absolute_difference_as_percent_of_the_mean_size": 40.1, "mean_absolute_difference_in_changes_between_members_as_percent_of_their_mean_size": 75.0}}}]}